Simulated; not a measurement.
{"formula": "Mg4ZrN4", "space_group": "P-1", "property": "relaxed structure and formation energy", "method": {"name": "r²SCAN", "program": "dft", "known_error": "On compounds other than oxides and halides in our tests, it missed measured formation enthalpies by 0.06 eV per atom and volumes by 1.6% on average. Its competing phases and elements may have used any of our builds. Put on one zero, their energies agreed within 0.13 meV per atom in nine of ten, but about one magnetic run in fifty ended in another state."}, "notes": ["A learned potential took the relaxation's first steps, and DFT finished it. No distortion of lower symmetry was looked for, except any that an order of spins or orbitals brings, so the crystal may be unstable against one.", "The hull is built from a list of measured and predicted phases of these elements, in the same method. Most of those were relaxed by a learned potential and then loosely by DFT, which in a few left the potential's cell as it was.", "In our tests the cohesive energies of 22 transition metals missed by 0.4 eV per atom on average, and a compound carries its elements' errors in proportion.", "A label such as Mg1 counts that element's sites, in the structure's order.", "The formation energy is relative to hcp Mg, ω-Zr (lower in r²SCAN than its usual form) and N₂ molecules.", "Our list of phases has no other structure of this formula, so none was compared.", "The relaxed crystal is itself among the listed phases, one from the Materials Project.", "The gap in r²SCAN is typically 20 to 30% too narrow, by our tests."], "structure": {"cell": {"a": 5.596, "b": 5.639, "c": 8.385, "alpha": 70.53, "beta": 81.18, "gamma": 67.37}, "sites": [["Mg", "2i", 0.2175, 0.3341, 0.2824], ["Mg", "2i", 0.2402, 0.5535, 0.9287], ["Mg", "2i", 0.2445, 0.9963, 0.0808], ["Mg", "2i", 0.2572, 0.7359, 0.5003], ["Zr", "2i", 0.2306, 0.1092, 0.7172], ["N", "2i", 0.0056, 0.0846, 0.3043], ["N", "2i", 0.0219, 0.3168, 0.8826], ["N", "2i", 0.3465, 0.3388, 0.4947], ["N", "2i", 0.4952, 0.8009, 0.8993]], "relaxed_in": "r²SCAN", "before_relaxation": {"source": "a calculated one from the Materials Project", "space_group": "P-1", "cell": {"a": 5.646, "b": 5.691, "c": 8.458, "alpha": 70.45, "beta": 81.14, "gamma": 67.4}, "sites": [["Mg", "2i", 0.2181, 0.3335, 0.2831], ["Mg", "2i", 0.2405, 0.5535, 0.9284], ["Mg", "2i", 0.2452, 0.997, 0.081], ["Mg", "2i", 0.2573, 0.7361, 0.5002], ["Zr", "2i", 0.2298, 0.1099, 0.7176], ["N", "2i", 0.0072, 0.0833, 0.3044], ["N", "2i", 0.0226, 0.3189, 0.8826], ["N", "2i", 0.3466, 0.3394, 0.4947], ["N", "2i", 0.4947, 0.8004, 0.8997]]}}, "values": {"formation_energy_eV_per_atom": -1.112, "energy_above_hull_meV_per_atom": 115, "cohesive_energy_eV_per_atom": 4.63, "band_gap_eV": 1.86, "gap_is_direct": false, "least_direct_gap_eV": 2.04, "density_g_per_cm3": 3.53, "volume_Å3_per_atom": 12.79, "magnetic_order": "none", "dimensions_of_bonding": 3, "is_polar": false, "nearest_neighbours_Å": {"Mg–N": 2.03, "Zr–N": 2.05}, "neighbours": {"Mg1": "4 N at 2.03 to 2.14 Å [MgN₄ tetrahedron, angles 98 to 122°]", "Mg2": "5 N at 2.10 to 2.42 Å [MgN₅ square pyramid]", "Mg3": "5 N (4 at 2.12 to 2.22 and 1 at 2.64 Å) [MgN₅ square pyramid]", "Mg4": "4 N at 2.10 to 2.26 Å [MgN₄, with angles of 87 to 125°]", "Zr": "4 N at 2.05 to 2.12 Å [ZrN₄ tetrahedron, angles 95 to 123°]", "N1 and N4": "1 Zr at 2.07 to 2.12 Å and 5 Mg at 2.11 to 2.42 Å", "N2": "1 Zr at 2.05 Å and 5 Mg (4 at 2.08 to 2.27 and 1 at 2.64 Å)", "N3": "3 Mg (1 at 2.03, 1 at 2.10 and 1 at 2.11 Å) and 1 Zr at 2.06 Å"}, "shortest_distances_of_other_pairs_Å": {"Mg–Mg": 2.81, "Mg–Zr": 2.91}, "lowest_mixture_of_other_formulas": [{"formula": "Mg3N2", "space_group": "Ia-3", "share_of_atoms": 0.556, "formation_energy_eV_per_atom": -0.922, "structure_is_from": "the Materials Project"}, {"formula": "MgZrN2", "space_group": "I4_1/amd", "share_of_atoms": 0.444, "formation_energy_eV_per_atom": -1.609, "structure_is_from": "the Materials Project"}], "energy_above_that_mixture_meV_per_atom": 115}, "notes_on_the_results": {"notes": ["Through its 4 to 5 N, each Mg shares edges with 2 to 7 Mg and 0 to 2 Zr, and corners with 6 to 8 Mg (Mg–N–Mg 89 to 175°) and 1 to 4 Zr. Through its 4 N, Zr shares edges with 3 Mg, and corners with 12 Mg.", "No moments survive from a start with parallel spins.", "The band gap is indirect, from a point near k = (0.39, −0.04, 0.3) to Γ. The least direct gap lies at Γ. Here k is in the reciprocal axes of the conventional cell."]}, "run_times": {"relaxation_and_ground_state": ["The learned potential PET-MAD, first guess at the structure, which DFT may not use (18 atoms): 14 s on 4 vCPUs (Intel Xeon).", "r²SCAN single point, 2 runs (18 atoms): 10 s (48 k-points, spin-polarised) and 11 s (196 k-points) on 16 vCPUs (AMD EPYC).", "r²SCAN relaxation (18 atoms, 48 k-points, 6 steps): 11 s on 16 vCPUs (AMD EPYC).", "r²SCAN single point with band energies, 2 runs (18 atoms, 48 k-points): 6 s (bands at 30 k-points) and 14 s (bands at 190 k-points) on 16 vCPUs (AMD EPYC).", "r²SCAN single point with band energies (18 atoms, 48 k-points, bands at 15 k-points): 12 s on 4 vCPUs (AMD EPYC).", "Together these used 16 vCPU-minutes."]}}